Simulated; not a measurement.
{"subject": "A step of wet etching: the Si–O bond of SiF₃–OHf(OH)₃, attacked in water by HF, with 3 further water molecules", "context": "The cluster is a free molecule that stands for one site of a silicate of Hf, with no lattice to hold it. A metal starts with at most four neighbours here, fewer than it has in many solids, and so may react far more easily than its film. Its levels include its uptake of water, which is taken to be fast, so they aren't like for like with a nonmetal's. It can take up only the case's own few waters, which it shares with any second metal, so it may still have too few. The etchant is met in dilute HF. Clusters and etchants are crossed systematically, so this needn't be a workable etch, and one step's rate isn't a film's etch rate.", "cluster_smiles": "[OH][Hf]([OH])([OH])[O:2][Si:1](F)(F)F", "etchant_smiles": "[FH:3]", "numbered_atoms": "1 is the centre, 2 leaves it, and 3 or an atom like it attacks. Protons on N, O, S and halogens are free to move, so the names are of the starting forms.", "total_charge": 0, "method": {"search": "A learned potential (OrbMol-v2), with a correction for the solvent that we fitted to DFT, searched at random for the complexes, intermediates and saddles, with protons passing directly or by way of the other molecules. It kept only paths on which the named etchant breaks the named bond, though a water may bind the centre too, and which leave the cluster's other bonds whole. So an attack by another of the molecules, on another bond or on a capping group may be faster. It also left out structures with a further bridge to a metal, which can be much lower. Most of that search ran on a quicker network that we taught to copy the potential, which then refined the lowest. A second search tried more of the waters on each metal, and other ways of sharing them and their protons, at the minima and saddles of the likelier paths, and a third did so again at those that then seemed to decide the barrier. DFT converged those that seemed clearly lower, and ωB97M-V chose among them. B3LYP-D4 binds each of a metal's ligands about 10 kJ/mol more weakly than ωB97M-V. That, and its liking for H₃O⁺, were then allowed for in choosing those forms, the paths and the side wells. All structures are closed shells, so no path by way of radicals, or of the solid's own electrons and holes, was searched.", "structures_and_vibrations": "B3LYP-D4 in PySCF, in a C-PCM continuum of water with SMD's radii (but at least 2 Å for metals), then converged the lowest candidates, followed each saddle downhill to both its ends by relaxations in short steps, and gave the vibrations, by differences of its forces. Its basis is def2-SVP on H to F, and def2-TZVP on heavier atoms without the main groups' f functions, with diffuse functions on N, chalcogens and halogens. Every structure, vibration and energy here is from DFT or beyond. ", "energies": "Final energies are single points by PySCF, in the def2-TZVPD basis with density fitting, in SMD's continuum of water at 25 °C, with SMD18's radii for Br and I and at least 2 Å for each metal. Elements past Kr have def2's scalar-relativistic core potentials, and there is no other relativity, no spin–orbit coupling and no counterpoise correction. The second continuum is C-PCM, with 1.2 times the van der Waals radii (1.32 Å for H, and at least 2.4 Å for metals) and no surface tensions. The values in a vacuum are on the same structures. There most ions with two or more negative charges don't bind their last electrons, which only the basis holds in. CCSD(T) is a composite estimate of its basis limit in a vacuum, with ωB97M-V's solvation energy added: Hartree–Fock in quadruple zeta, MP2's correlation extrapolated from triple and quadruple zeta (both by PySCF), and Psi4's DLPNO-CCSD(T) less its local MP2 in triple zeta, with its normal cut-offs, but for a tight one on pairs and looser ones on triples. The bases are jun-cc-pV(n+d)Z for H, B to F and Al to Cl, cc-pwCVnZ for the d block, and aug-cc-pwCVnZ less its highest diffuse shell for the heavier p block, with core potentials from Cu on. The d block's outer cores and the heavier p block's d shells are correlated, and other cores are frozen. On 14 small reactions of ours, the local approximation was 0.014 eV (0.6% of their mean size) from canonical CCSD(T) on average, and at most 0.04 eV (3%), and bound every complex a little too weakly.", "charges_and_bond_orders": "Charges, Wiberg's bond orders (both in intrinsic atomic orbitals) and frontier levels are ωB97M-V's in SMD. Atoms are numbered by their lines in that point's own structure, and angles are in degrees.", "free_energies": "A free energy adds to each method's energy the zero-point and thermal terms of a rigid rotor and harmonic oscillator, with Grimme's free-rotor entropy for soft modes, at 1 mol/L. Each state is the lowest arrangement that was found for it, with no symmetry number or entropy of conformers, so values are for one bond. Changes of conformer and of hydrogen bonds, the moves of protons away from an intermediate's centre or within the reactants' and products' complexes, and a metal's uptake of water are all taken to be fast.", "barriers_and_rates": "The barrier is the largest rise in free energy along the path, from the separate reactants, their complex, or any intermediate that is reached before that rise's top. B3LYP-D4, with estimated thermal terms, judges which minima off the path are so reached. But where such a minimum seemed deep enough to raise the barrier, and its way in lay within about 30 kJ/mol of that top, ωB97M-V at 25 °C settles it for all methods. Every method's barrier is along the path that is lowest by ωB97M-V, which needn't be its own lowest. Rates are Eyring's, with no tunnelling or recrossing. The continuum is that of pure water at 25 °C at every temperature, which is a rough stand-in for a hot or concentrated bath, and its own entropy is counted in the energy. Bringing molecules together costs a gas's entropy here, so a barrier from the separate reactants probably grows too fast with temperature, by roughly 15 kJ/mol in 100 K, and these rates give no reliable activation energy."}, "known_errors": "These calculations missed their check against measurements, in every method. On 31 measured rates of molecules in water, ωB97M-V's barriers are 13 kJ/mol (17%) off on average, which is over a hundredfold in rate. It orders 49 of 53 clearly different pairs of molecules' rates rightly, but its differences are about as far off as the measured ones are large. Against 19 etch rates of Si, Ge and their compounds, each taken as one site's barrier, it's 27 kJ/mol (30%) off, and orders only 16 of 21 clear pairs rightly, so it doesn't predict selectivities. Its 22 activation energies are 30 kJ/mol (51%) too low on average. No molecule tested an oxidation, fluoride's attack on Si, or any bond of Si or Ge but Si–O, and nothing tested HfO₂, ZrO₂, a low-k film or any III–V compound but AlN. For Si–O bonds, ωB97M-V's barriers are 13 kJ/mol (19%) too high on average for four methylsiloxanes with H₃O⁺ and OH⁻, but 30 (30%) too low against six etch rates of silica. In our own tests, three new searches in place of the one, with an earlier and less thorough way of following them up, moved 102 barriers by 4 kJ/mol (6%) on average, 13 of them by over 10, and by at most 26. Converging and vibrating the structures again in a triple-zeta basis on every atom moved 21 smaller cases' barriers by 1.2 kJ/mol (1.4%) on average, and by at most 4. The forces leave out the grid's response. Adding it, on a finer grid, moved 34 structures' free energies by 0.3 kJ/mol on average (0.4% of a typical barrier), and by at most 3.", "separate_reactants": {"about": "The zero of every level is the cluster alone at 1 mol/L, and the etchant together with its waters at 1 mol/L, each in the continuum. Its metal has taken up no more water there, so the other levels include any that it then binds.", "cluster": {"centre": "Si6", "centre's_charge": 2.12, "centre's_neighbours": [{"atoms": "Si6–O5", "group": "O(Hf), which leaves", "length_ang": 1.564, "bond_order": 0.89, "charge": -0.98, "hydrogen_bonds_accepted": 0}, {"atoms": "Si6–F7", "group": "F", "length_ang": 1.594, "bond_order": 0.64, "charge": -0.58, "hydrogen_bonds_accepted": 0, "angle_from_the_leaving_atom": 113}, {"atoms": "Si6–F8", "group": "F", "length_ang": 1.594, "bond_order": 0.64, "charge": -0.58, "hydrogen_bonds_accepted": 0, "angle_from_the_leaving_atom": 113}, {"atoms": "Si6–F9", "group": "F", "length_ang": 1.594, "bond_order": 0.64, "charge": -0.58, "hydrogen_bonds_accepted": 0, "angle_from_the_leaving_atom": 113}], "highest_filled_eV": -11.536, "lowest_empty_eV": 0.482, "imaginary_modes_counted_as_real_per_cm": ["28i"]}, "etchant_with_its_waters": {"molecules": "HF + 3 H₂O", "highest_filled_eV": -11.694}}, "mechanism": "associative: the centre takes a new group, and the bond breaks afterwards", "lowest_path_found": [{"point": "the reactants' complex", "molecules": "HfSiH₈O₆F₃⁺ + F⁻ + H₂O", "free_energy_at_25_C_kJ_per_mol": {"ωB97M-V": -55.4, "PBE0-D3(BJ)": -41.0, "r²SCAN-D4": -55.4, "LC-ωPBE-D3(BJ)": -52.9, "ωB97M-V in C-PCM": -72.5}, "energy_without_thermal_terms_by_ωB97M-V_kJ_per_mol": -128.3, "centre": "Si6", "centre's_charge": 2.1, "centre's_neighbours": [{"atoms": "Si6–O5", "group": "O(Hf), which leaves", "length_ang": 1.563, "bond_order": 0.91, "charge": -0.98, "hydrogen_bonds_accepted": 0}, {"atoms": "Si6–F7", "group": "F", "length_ang": 1.596, "bond_order": 0.64, "charge": -0.58, "hydrogen_bonds_accepted": 0, "angle_from_the_leaving_atom": 114}, {"atoms": "Si6–F8", "group": "F", "length_ang": 1.595, "bond_order": 0.64, "charge": -0.58, "hydrogen_bonds_accepted": 0, "angle_from_the_leaving_atom": 113}, {"atoms": "Si6–F9", "group": "F", "length_ang": 1.596, "bond_order": 0.64, "charge": -0.58, "hydrogen_bonds_accepted": 0, "angle_from_the_leaving_atom": 114}], "imaginary_modes_counted_as_real_per_cm": ["7i"]}, {"point": "saddle 1", "what": "Between the two ends of its descents, Si6–F10 forms.", "unstable_mode_per_cm": "96i", "that_mode_mostly_changes": ["Si6–F10"], "free_energy_at_25_C_kJ_per_mol": {"ωB97M-V": -46.7, "PBE0-D3(BJ)": -26.2, "r²SCAN-D4": -45.0, "LC-ωPBE-D3(BJ)": -40.1, "ωB97M-V in C-PCM": -60.9}, "energy_without_thermal_terms_by_ωB97M-V_kJ_per_mol": -115.2, "centre": "Si6", "centre's_charge": 2.06, "centre's_neighbours": [{"atoms": "Si6–O5", "group": "O(Hf), which leaves", "length_ang": 1.578, "bond_order": 0.86, "charge": -0.95, "hydrogen_bonds_accepted": 0}, {"atoms": "Si6–F7", "group": "F", "length_ang": 1.601, "bond_order": 0.63, "charge": -0.58, "hydrogen_bonds_accepted": 0, "angle_from_the_leaving_atom": 119}, {"atoms": "Si6–F8", "group": "F", "length_ang": 1.6, "bond_order": 0.63, "charge": -0.58, "hydrogen_bonds_accepted": 0, "angle_from_the_leaving_atom": 119}, {"atoms": "Si6–F9", "group": "F", "length_ang": 1.628, "bond_order": 0.59, "charge": -0.61, "hydrogen_bonds_accepted": 0, "angle_from_the_leaving_atom": 105}, {"atoms": "Si6–F10", "group": "F", "length_ang": 2.394, "bond_order": 0.16, "charge": -0.66, "hydrogen_bonds_accepted": 2, "angle_from_the_leaving_atom": 83}]}, {"point": "intermediate 1", "what": "an adduct", "molecules": "HfSiH₈O₆F₄ + H₂O", "free_energy_at_25_C_kJ_per_mol": {"ωB97M-V": -73.1, "PBE0-D3(BJ)": -50.0, "r²SCAN-D4": -66.9, "LC-ωPBE-D3(BJ)": -66.0, "ωB97M-V in C-PCM": -80.6}, "energy_without_thermal_terms_by_ωB97M-V_kJ_per_mol": -145.3, "centre": "Si6", "centre's_charge": 2.03, "centre's_neighbours": [{"atoms": "Si6–O5", "group": "O(Hf), which leaves", "length_ang": 1.62, "bond_order": 0.76, "charge": -0.94, "hydrogen_bonds_accepted": 0}, {"atoms": "Si6–F7", "group": "F", "length_ang": 1.637, "bond_order": 0.59, "charge": -0.6, "hydrogen_bonds_accepted": 0, "angle_from_the_leaving_atom": 121}, {"atoms": "Si6–F8", "group": "F", "length_ang": 1.635, "bond_order": 0.59, "charge": -0.6, "hydrogen_bonds_accepted": 0, "angle_from_the_leaving_atom": 121}, {"atoms": "Si6–F9", "group": "F", "length_ang": 1.687, "bond_order": 0.53, "charge": -0.65, "hydrogen_bonds_accepted": 0, "angle_from_the_leaving_atom": 95}, {"atoms": "Si6–F10", "group": "F", "length_ang": 1.779, "bond_order": 0.43, "charge": -0.6, "hydrogen_bonds_accepted": 2, "angle_from_the_leaving_atom": 92}]}, {"point": "saddle 2", "what": "Between the two ends of its descents, H17 moves from O13 to O12 and H23 moves from O12 to O5.", "unstable_mode_per_cm": "559i", "that_mode_mostly_changes": ["O5–H23", "O12–H23"], "free_energy_at_25_C_kJ_per_mol": {"ωB97M-V": -29.8, "PBE0-D3(BJ)": -12.3, "r²SCAN-D4": -32.9, "LC-ωPBE-D3(BJ)": -26.4, "ωB97M-V in C-PCM": -43.0}, "energy_without_thermal_terms_by_ωB97M-V_kJ_per_mol": -94.6, "centre": "Si6", "centre's_charge": 2.04, "centre's_neighbours": [{"atoms": "Si6–O5", "group": "O(Hf), which leaves", "length_ang": 1.648, "bond_order": 0.72, "charge": -0.95, "hydrogen_bonds_accepted": 1}, {"atoms": "Si6–F7", "group": "F", "length_ang": 1.693, "bond_order": 0.52, "charge": -0.65, "hydrogen_bonds_accepted": 0, "angle_from_the_leaving_atom": 93}, {"atoms": "Si6–F8", "group": "F", "length_ang": 1.639, "bond_order": 0.59, "charge": -0.61, "hydrogen_bonds_accepted": 0, "angle_from_the_leaving_atom": 120}, {"atoms": "Si6–F9", "group": "F", "length_ang": 1.729, "bond_order": 0.48, "charge": -0.61, "hydrogen_bonds_accepted": 1, "angle_from_the_leaving_atom": 93}, {"atoms": "Si6–F10", "group": "F", "length_ang": 1.638, "bond_order": 0.59, "charge": -0.6, "hydrogen_bonds_accepted": 0, "angle_from_the_leaving_atom": 121}], "other_changing_bonds": [{"atoms": "O5–H23", "length_ang": 1.313, "bond_order": 0.32}, {"atoms": "O12–H17", "length_ang": 1.034, "bond_order": 0.64}, {"atoms": "O12–H23", "length_ang": 1.14, "bond_order": 0.49}, {"atoms": "O13–H17", "length_ang": 1.531, "bond_order": 0.19}], "other_imaginary_modes_counted_as_real_per_cm": ["9i"]}, {"point": "intermediate 2", "what": "an adduct", "molecules": "HfSiH₈O₆F₄ + H₂O", "free_energy_at_25_C_kJ_per_mol": {"ωB97M-V": -50.5, "PBE0-D3(BJ)": -28.2, "r²SCAN-D4": -44.3, "LC-ωPBE-D3(BJ)": -42.5, "ωB97M-V in C-PCM": -57.5}, "energy_without_thermal_terms_by_ωB97M-V_kJ_per_mol": -125.5, "centre": "Si6", "centre's_charge": 2.06, "centre's_neighbours": [{"atoms": "Si6–O5", "group": "OH(Hf), which leaves", "length_ang": 1.691, "bond_order": 0.63, "charge": -0.83, "hydrogen_bonds_accepted": 0}, {"atoms": "Si6–F7", "group": "F", "length_ang": 1.627, "bond_order": 0.61, "charge": -0.59, "hydrogen_bonds_accepted": 0, "angle_from_the_leaving_atom": 123}, {"atoms": "Si6–F8", "group": "F", "length_ang": 1.689, "bond_order": 0.51, "charge": -0.61, "hydrogen_bonds_accepted": 1, "angle_from_the_leaving_atom": 89}, {"atoms": "Si6–F9", "group": "F", "length_ang": 1.637, "bond_order": 0.59, "charge": -0.59, "hydrogen_bonds_accepted": 1, "angle_from_the_leaving_atom": 119}, {"atoms": "Si6–F10", "group": "F", "length_ang": 1.68, "bond_order": 0.54, "charge": -0.64, "hydrogen_bonds_accepted": 0, "angle_from_the_leaving_atom": 90}]}, {"point": "saddle 3", "what": "Between the two ends of its descents, Si6–O12 forms.", "unstable_mode_per_cm": "56i", "that_mode_mostly_changes": ["Si6–O12"], "free_energy_at_25_C_kJ_per_mol": {"ωB97M-V": -35.9, "PBE0-D3(BJ)": -11.0, "r²SCAN-D4": -29.0, "LC-ωPBE-D3(BJ)": -27.3, "ωB97M-V in C-PCM": -49.6}, "energy_without_thermal_terms_by_ωB97M-V_kJ_per_mol": -109.4, "centre": "Si6", "centre's_charge": 2.05, "centre's_neighbours": [{"atoms": "Si6–O5", "group": "OH(Hf), which leaves", "length_ang": 1.72, "bond_order": 0.59, "charge": -0.83, "hydrogen_bonds_accepted": 0}, {"atoms": "Si6–F7", "group": "F", "length_ang": 1.624, "bond_order": 0.6, "charge": -0.6, "hydrogen_bonds_accepted": 0, "angle_from_the_leaving_atom": 108}, {"atoms": "Si6–F8", "group": "F", "length_ang": 1.64, "bond_order": 0.6, "charge": -0.6, "hydrogen_bonds_accepted": 0, "angle_from_the_leaving_atom": 145}, {"atoms": "Si6–F9", "group": "F", "length_ang": 1.674, "bond_order": 0.54, "charge": -0.63, "hydrogen_bonds_accepted": 0, "angle_from_the_leaving_atom": 88}, {"atoms": "Si6–F10", "group": "F", "length_ang": 1.686, "bond_order": 0.51, "charge": -0.6, "hydrogen_bonds_accepted": 1, "angle_from_the_leaving_atom": 88}, {"atoms": "Si6–O12", "group": "OH₂", "length_ang": 2.944, "bond_order": 0.06, "charge": -0.72, "hydrogen_bonds_accepted": 1, "angle_from_the_leaving_atom": 73}]}, {"point": "intermediate 3", "what": "an adduct", "molecules": "HfSiH₁₀O₇F₄", "free_energy_at_25_C_kJ_per_mol": {"ωB97M-V": -64.6, "PBE0-D3(BJ)": -37.3, "r²SCAN-D4": -57.8, "LC-ωPBE-D3(BJ)": -59.6, "ωB97M-V in C-PCM": -78.7}, "energy_without_thermal_terms_by_ωB97M-V_kJ_per_mol": -143.9, "centre": "Si6", "centre's_charge": 1.99, "centre's_neighbours": [{"atoms": "Si6–O5", "group": "OH(Hf), which leaves", "length_ang": 1.799, "bond_order": 0.49, "charge": -0.83, "hydrogen_bonds_accepted": 0}, {"atoms": "Si6–F7", "group": "F", "length_ang": 1.684, "bond_order": 0.52, "charge": -0.65, "hydrogen_bonds_accepted": 0, "angle_from_the_leaving_atom": 89}, {"atoms": "Si6–F8", "group": "F", "length_ang": 1.678, "bond_order": 0.53, "charge": -0.64, "hydrogen_bonds_accepted": 0, "angle_from_the_leaving_atom": 173}, {"atoms": "Si6–F9", "group": "F", "length_ang": 1.676, "bond_order": 0.54, "charge": -0.64, "hydrogen_bonds_accepted": 0, "angle_from_the_leaving_atom": 93}, {"atoms": "Si6–F10", "group": "F", "length_ang": 1.719, "bond_order": 0.47, "charge": -0.61, "hydrogen_bonds_accepted": 1, "angle_from_the_leaving_atom": 89}, {"atoms": "Si6–O12", "group": "OH₂", "length_ang": 1.883, "bond_order": 0.41, "charge": -0.71, "hydrogen_bonds_accepted": 0, "angle_from_the_leaving_atom": 87}]}, {"point": "saddle 4", "what": "Between the two ends of its descents, H22 moves from O12 to O13.", "unstable_mode_per_cm": "500i", "that_mode_mostly_changes": ["O12–H22", "O13–H22"], "free_energy_at_25_C_kJ_per_mol": {"ωB97M-V": -64.8, "PBE0-D3(BJ)": -39.8, "r²SCAN-D4": -61.6, "LC-ωPBE-D3(BJ)": -62.6, "ωB97M-V in C-PCM": -75.6}, "energy_without_thermal_terms_by_ωB97M-V_kJ_per_mol": -136.5, "note": "By ωB97M-V, with the thermal terms, it lies under a neighbouring minimum, and so is no barrier from that side.", "centre": "Si6", "centre's_charge": 1.98, "centre's_neighbours": [{"atoms": "Si6–O5", "group": "OH(Hf), which leaves", "length_ang": 1.825, "bond_order": 0.46, "charge": -0.82, "hydrogen_bonds_accepted": 0}, {"atoms": "Si6–F7", "group": "F", "length_ang": 1.691, "bond_order": 0.51, "charge": -0.65, "hydrogen_bonds_accepted": 0, "angle_from_the_leaving_atom": 89}, {"atoms": "Si6–F8", "group": "F", "length_ang": 1.686, "bond_order": 0.53, "charge": -0.64, "hydrogen_bonds_accepted": 0, "angle_from_the_leaving_atom": 177}, {"atoms": "Si6–F9", "group": "F", "length_ang": 1.69, "bond_order": 0.52, "charge": -0.65, "hydrogen_bonds_accepted": 0, "angle_from_the_leaving_atom": 90}, {"atoms": "Si6–F10", "group": "F", "length_ang": 1.738, "bond_order": 0.46, "charge": -0.61, "hydrogen_bonds_accepted": 1, "angle_from_the_leaving_atom": 89}, {"atoms": "Si6–O12", "group": "OH", "length_ang": 1.804, "bond_order": 0.49, "charge": -0.8, "hydrogen_bonds_accepted": 1, "angle_from_the_leaving_atom": 87}], "other_changing_bonds": [{"atoms": "O12–H22", "length_ang": 1.24, "bond_order": 0.38}, {"atoms": "O13–H22", "length_ang": 1.173, "bond_order": 0.45}]}, {"point": "intermediate 4", "what": "an adduct", "molecules": "HfSiH₁₀O₇F₄", "free_energy_at_25_C_kJ_per_mol": {"ωB97M-V": -63.0, "PBE0-D3(BJ)": -36.5, "r²SCAN-D4": -57.5, "LC-ωPBE-D3(BJ)": -59.7, "ωB97M-V in C-PCM": -70.8}, "energy_without_thermal_terms_by_ωB97M-V_kJ_per_mol": -137.8, "centre": "Si6", "centre's_charge": 1.97, "centre's_neighbours": [{"atoms": "Si6–O5", "group": "OH(Hf), which leaves", "length_ang": 1.845, "bond_order": 0.45, "charge": -0.82, "hydrogen_bonds_accepted": 0}, {"atoms": "Si6–F7", "group": "F", "length_ang": 1.693, "bond_order": 0.51, "charge": -0.65, "hydrogen_bonds_accepted": 0, "angle_from_the_leaving_atom": 89}, {"atoms": "Si6–F8", "group": "F", "length_ang": 1.69, "bond_order": 0.52, "charge": -0.65, "hydrogen_bonds_accepted": 0, "angle_from_the_leaving_atom": 178}, {"atoms": "Si6–F9", "group": "F", "length_ang": 1.697, "bond_order": 0.52, "charge": -0.65, "hydrogen_bonds_accepted": 0, "angle_from_the_leaving_atom": 88}, {"atoms": "Si6–F10", "group": "F", "length_ang": 1.748, "bond_order": 0.45, "charge": -0.61, "hydrogen_bonds_accepted": 1, "angle_from_the_leaving_atom": 89}, {"atoms": "Si6–O12", "group": "OH", "length_ang": 1.772, "bond_order": 0.53, "charge": -0.85, "hydrogen_bonds_accepted": 1, "angle_from_the_leaving_atom": 88}]}, {"point": "saddle 5", "what": "Between the two ends of its descents, Si6–O5 breaks.", "unstable_mode_per_cm": "76i", "that_mode_mostly_changes": ["O5–Si6"], "free_energy_at_25_C_kJ_per_mol": {"ωB97M-V": -39.2, "PBE0-D3(BJ)": -12.3, "r²SCAN-D4": -32.5, "LC-ωPBE-D3(BJ)": -29.6, "ωB97M-V in C-PCM": -49.5}, "energy_without_thermal_terms_by_ωB97M-V_kJ_per_mol": -114.0, "centre": "Si6", "centre's_charge": 2.03, "centre's_neighbours": [{"atoms": "Si6–O5", "group": "OH(Hf), which leaves", "length_ang": 2.748, "bond_order": 0.09, "charge": -0.84, "hydrogen_bonds_accepted": 0}, {"atoms": "Si6–F7", "group": "F", "length_ang": 1.653, "bond_order": 0.58, "charge": -0.61, "hydrogen_bonds_accepted": 0, "angle_from_the_leaving_atom": 73}, {"atoms": "Si6–F8", "group": "F", "length_ang": 1.634, "bond_order": 0.58, "charge": -0.61, "hydrogen_bonds_accepted": 0, "angle_from_the_leaving_atom": 176}, {"atoms": "Si6–F9", "group": "F", "length_ang": 1.678, "bond_order": 0.54, "charge": -0.64, "hydrogen_bonds_accepted": 0, "angle_from_the_leaving_atom": 83}, {"atoms": "Si6–F10", "group": "F", "length_ang": 1.701, "bond_order": 0.5, "charge": -0.6, "hydrogen_bonds_accepted": 1, "angle_from_the_leaving_atom": 85}, {"atoms": "Si6–O12", "group": "OH", "length_ang": 1.698, "bond_order": 0.64, "charge": -0.87, "hydrogen_bonds_accepted": 1, "angle_from_the_leaving_atom": 78}]}, {"point": "the products' complex", "molecules": "HfH₉O₆⁺ + SiHOF₄⁻", "free_energy_at_25_C_kJ_per_mol": {"ωB97M-V": -58.6, "PBE0-D3(BJ)": -37.2, "r²SCAN-D4": -53.0, "LC-ωPBE-D3(BJ)": -51.4, "ωB97M-V in C-PCM": -60.8}, "energy_without_thermal_terms_by_ωB97M-V_kJ_per_mol": -133.2, "centre": "Si6", "centre's_charge": 2.06, "centre's_neighbours": [{"atoms": "Si6–O5", "group": "OH₂(Hf), which leaves", "length_ang": 3.919, "bond_order": 0, "charge": -0.7, "hydrogen_bonds_accepted": 0}, {"atoms": "Si6–F7", "group": "F", "length_ang": 1.629, "bond_order": 0.6, "charge": -0.6, "hydrogen_bonds_accepted": 0}, {"atoms": "Si6–F8", "group": "F", "length_ang": 1.629, "bond_order": 0.61, "charge": -0.6, "hydrogen_bonds_accepted": 0}, {"atoms": "Si6–F9", "group": "F", "length_ang": 1.681, "bond_order": 0.54, "charge": -0.64, "hydrogen_bonds_accepted": 0}, {"atoms": "Si6–F10", "group": "F", "length_ang": 1.706, "bond_order": 0.49, "charge": -0.61, "hydrogen_bonds_accepted": 1}, {"atoms": "Si6–O12", "group": "OH", "length_ang": 1.679, "bond_order": 0.66, "charge": -0.86, "hydrogen_bonds_accepted": 2}]}], "barrier": {"at_25_C_kJ_per_mol": {"ωB97M-V": 43.3, "PBE0-D3(BJ)": 39.0, "r²SCAN-D4": 37.9, "LC-ωPBE-D3(BJ)": 39.6, "ωB97M-V in C-PCM": 37.5}, "range_over_the_methods_kJ_per_mol": 5.8, "that_range_as_percent_of_ωB97M-V's_barrier": 13, "by_ωB97M-V_it_runs": "from intermediate 1 to saddle 2", "its_parts_by_ωB97M-V_kJ_per_mol": {"energy_in_a_vacuum": -6.6, "the_continuum": 57.3, "zero_point_energy": -9.2, "thermal_enthalpy": -3.7, "minus_T_times_entropy": 5.6}, "the_same_rise_by_the_structures'_B3LYP-D4_kJ_per_mol": 36.7}, "rates": [{"celsius": 25, "barrier_by_ωB97M-V_kJ_per_mol": 43.3, "log10_of_the_rate_per_second_with_1_mol_per_L_of_etchant": {"ωB97M-V": 5.2, "PBE0-D3(BJ)": 6.0, "r²SCAN-D4": 6.2, "LC-ωPBE-D3(BJ)": 5.9, "ωB97M-V in C-PCM": 6.2}}, {"celsius": 80, "barrier_by_ωB97M-V_kJ_per_mol": 44.3, "log10_of_the_rate_per_second_with_1_mol_per_L_of_etchant": {"ωB97M-V": 6.3, "PBE0-D3(BJ)": 7.0, "r²SCAN-D4": 7.2, "LC-ωPBE-D3(BJ)": 6.9, "ωB97M-V in C-PCM": 7.2}}], "net_reaction": {"about": "That bond's reaction with the neutral reagent, between separate molecules in the continuum with no explicit water, each at 1 mol/L but for water, which is pure. Against eight measured equilibria, ωB97M-V's net reactions are 28 kJ/mol (109%) too favourable for the four in which HF replaces a borate's OH, and 6 (47%) off on average for the rest. Against the NBS tables (Wagman et al., J. Phys. Chem. Ref. Data 11, Suppl. 2, 1982), ωB97M-V in SMD hydrates a lone HF 14 kJ/mol (43%) too weakly, and a water 4 kJ/mol (16%) too strongly, which by itself makes the side with HF too high.", "smiles": "F + [OH][Hf]([OH])([OH])[O][Si](F)(F)F >> F[Si](F)(F)F + [OH][Hf]([OH])([OH])[OH]", "free_energy_at_25_C_kJ_per_mol": {"ωB97M-V": 16.9, "PBE0-D3(BJ)": 17.5, "r²SCAN-D4": 11.5, "LC-ωPBE-D3(BJ)": 21.0, "CCSD(T)": 15.3, "ωB97M-V in C-PCM": 15.6}, "energy_without_thermal_terms_by_ωB97M-V_kJ_per_mol": 28.8}, "starts_in_the_search": 10721, "series": ["SiF₃ bound to a metal through O, in which what changes is the group that leaves", "SiF₃–OHf(OH)₃ with each etchant"], "structures_ang": {"the separate cluster": ["O 0.422 1.470 -1.947", "Hf 0.910 0.446 -0.334", "O 1.744 1.639 0.995", "O 2.151 -1.010 -0.812", "O -0.768 -0.358 0.479", "Si -2.120 -1.032 0.880", "F -2.247 -2.543 0.387", "F -3.399 -0.286 0.289", "F -2.351 -1.082 2.456", "H 0.527 2.418 -2.110", "H 2.620 1.568 1.400", "H 2.510 -1.230 -1.683"], "the reactants' complex": ["O 2.198 1.716 -0.229", "Hf 1.169 0.008 -0.226", "O -0.617 1.265 0.366", "O 2.521 -1.190 -0.949", "O 1.366 -0.433 1.784", "Si 0.853 -0.294 3.254", "F -0.710 -0.571 3.424", "F 1.564 -1.306 4.262", "F 1.088 1.152 3.887", "F -2.622 -0.211 0.003", "O 0.301 0.335 -2.248", "O -2.291 0.508 -2.476", "O -0.494 -1.555 -0.179", "H 1.892 2.579 0.082", "H -0.705 2.148 -0.026", "H 3.092 -1.812 -1.408", "H -2.551 0.199 -1.565", "H 0.664 -0.197 -2.973", "H -0.703 0.393 -2.388", "H -1.511 0.796 0.278", "H -2.671 -0.137 -3.092", "H -0.410 -2.232 0.512", "H -1.423 -1.158 -0.093"], "saddle 1": ["O -2.678 -0.142 1.257", "Hf -0.794 -0.658 0.907", "O 1.183 -1.229 0.024", "O -0.390 -1.425 2.698", "O 0.122 1.147 1.032", "Si 1.136 2.348 0.902", "F 1.152 3.210 -0.446", "F 2.599 2.201 1.534", "F 0.558 3.491 1.905", "F 2.232 0.891 -0.649", "O -1.233 -0.350 -1.290", "O 0.633 0.840 -2.679", "O -1.311 -2.768 0.248", "H -3.372 0.303 0.754", "H 1.243 -1.902 -0.670", "H 0.390 -1.883 3.037", "H 1.303 0.950 -1.946", "H -0.550 0.126 -1.869", "H -2.105 0.004 -1.522", "H 1.703 -0.395 -0.287", "H 0.384 1.738 -2.943", "H -0.894 -3.517 0.704", "H -1.311 -2.982 -0.701"], "intermediate 1": ["O -2.606 -0.135 1.331", "Hf -0.710 -0.639 0.947", "O 1.257 -1.236 -0.067", "O -0.240 -1.431 2.711", "O 0.227 1.110 1.079", "Si 1.300 2.278 0.747", "F 1.031 3.344 -0.466", "F 2.743 2.325 1.514", "F 0.671 3.383 1.855", "F 2.106 1.268 -0.477", "O -1.252 -0.384 -1.234", "O 0.591 0.777 -2.714", "O -1.202 -2.779 0.323", "H -3.197 0.400 0.784", "H 1.256 -1.836 -0.830", "H -0.526 -2.229 3.175", "H 1.212 1.078 -2.018", "H -0.591 0.074 -1.841", "H -2.129 -0.023 -1.437", "H 1.757 -0.429 -0.330", "H 0.297 1.586 -3.162", "H -0.716 -3.513 0.735", "H -1.277 -2.991 -0.623"], "saddle 2": ["O -0.611 -2.065 -1.467", "Hf -1.039 -0.682 -0.092", "O -1.059 0.850 1.664", "O -2.671 -1.406 0.728", "O 0.854 0.365 -0.397", "Si 2.493 0.258 -0.260", "F 2.744 1.756 -1.008", "F 3.240 0.826 1.083", "F 2.433 -1.287 0.514", "F 3.385 -0.452 -1.437", "O 0.116 -1.903 1.454", "O -0.035 2.350 -1.492", "O -1.946 0.741 -1.285", "H -1.008 -2.943 -1.543", "H -1.516 0.605 2.485", "H -3.243 -1.614 1.474", "H -0.950 1.872 -1.554", "H 1.085 -1.794 1.291", "H -0.038 -1.698 2.390", "H -0.206 1.230 1.930", "H 0.305 2.464 -2.395", "H -2.846 1.042 -1.092", "H 0.514 1.485 -0.992"], "intermediate 2": ["O -1.819 0.267 2.224", "Hf -1.482 -0.677 0.501", "O -0.479 -1.391 -1.434", "O -2.159 -2.484 0.965", "O -0.381 1.317 -0.215", "Si 1.072 2.167 -0.050", "F 1.144 3.664 0.582", "F 1.257 1.516 1.497", "F 2.474 1.458 -0.509", "F 0.879 2.814 -1.589", "O -2.988 -0.064 -0.650", "O 2.165 -1.399 -0.952", "O 0.628 -1.099 1.273", "H -1.736 1.209 2.424", "H 0.513 -1.415 -1.452", "H -2.065 -2.992 1.783", "H 2.821 -2.050 -1.246", "H -3.145 0.767 -1.117", "H -0.827 1.548 -1.048", "H -0.769 -0.959 -2.252", "H 2.594 -0.527 -1.010", "H 1.294 -1.380 0.597", "H 1.008 -0.291 1.676"], "saddle 3": ["O 1.869 -0.428 2.313", "Hf 0.144 0.340 1.659", "O -1.110 -0.819 2.690", "O 0.043 2.039 2.691", "O 0.360 -1.184 -0.069", "Si -0.392 -2.014 -1.375", "F -0.885 -3.465 -0.837", "F -0.841 -1.929 -2.949", "F 1.130 -2.516 -1.860", "F -1.822 -1.217 -0.975", "O 1.112 1.544 -0.005", "O 0.468 0.611 -2.391", "O -1.735 0.984 0.475", "H 2.691 0.039 2.515", "H -2.074 -0.867 2.648", "H 0.523 2.866 2.552", "H 1.307 -1.407 -0.052", "H 1.022 2.509 0.028", "H 0.897 1.258 -0.941", "H 1.175 0.513 -3.048", "H -0.249 1.066 -2.859", "H -1.649 1.799 -0.046", "H -1.984 0.278 -0.162"], "intermediate 3": ["O 2.106 0.309 1.858", "Hf 0.644 1.294 0.392", "O 0.495 2.940 1.431", "O 2.230 1.722 -0.740", "O 0.514 -0.767 -0.459", "Si -0.652 -2.018 -1.020", "F 0.289 -2.240 -2.399", "F -1.849 -3.037 -1.605", "F 0.147 -3.241 -0.199", "F -1.619 -1.676 0.359", "O -0.745 0.252 1.878", "O -1.552 -0.621 -1.905", "O -0.907 1.602 -0.918", "H 2.963 0.015 1.506", "H 0.203 3.597 2.070", "H 2.653 1.166 -1.408", "H 1.403 -1.022 -0.749", "H -1.436 0.801 2.282", "H -1.193 -0.522 1.456", "H 1.785 -0.405 2.433", "H -2.513 -0.741 -1.967", "H -1.368 0.335 -1.539", "H -1.600 2.258 -0.755"], "saddle 4": ["O 2.144 0.326 1.860", "Hf 0.695 1.249 0.398", "O 0.436 2.926 1.360", "O 2.254 1.723 -0.739", "O 0.515 -0.770 -0.464", "Si -0.711 -1.980 -1.067", "F 0.229 -2.205 -2.455", "F -1.907 -3.030 -1.624", "F 0.118 -3.222 -0.276", "F -1.635 -1.703 0.379", "O -0.722 0.222 1.853", "O -1.566 -0.595 -1.846", "O -0.897 1.542 -0.965", "H 3.026 0.069 1.542", "H 0.046 3.606 1.917", "H 2.760 1.161 -1.342", "H 1.404 -1.124 -0.625", "H -1.405 0.768 2.274", "H -1.176 -0.552 1.427", "H 1.842 -0.382 2.455", "H -2.527 -0.710 -1.889", "H -1.295 0.539 -1.422", "H -1.628 2.141 -0.750"], "intermediate 4": ["O 2.104 0.298 1.900", "Hf 0.755 1.225 0.368", "O 0.411 2.929 1.279", "O 2.374 1.695 -0.665", "O 0.520 -0.750 -0.537", "Si -0.737 -1.978 -1.096", "F 0.048 -2.062 -2.594", "F -1.913 -3.100 -1.559", "F 0.265 -3.205 -0.488", "F -1.490 -1.857 0.477", "O -0.736 0.247 1.762", "O -1.729 -0.624 -1.664", "O -0.804 1.591 -1.076", "H 2.997 0.011 1.644", "H -0.229 3.458 1.769", "H 3.012 1.173 -1.169", "H 1.400 -1.133 -0.678", "H -1.460 0.787 2.117", "H -1.130 -0.585 1.385", "H 1.756 -0.368 2.517", "H -2.660 -0.708 -1.416", "H -1.280 0.687 -1.373", "H -1.473 2.271 -0.904"], "saddle 5": ["O -1.229 0.836 0.757", "Hf -0.081 0.943 -1.181", "O -0.804 -1.252 -1.179", "O 0.013 2.935 -1.210", "O 1.433 0.416 0.042", "Si 1.363 -1.463 2.046", "F 2.435 -2.019 0.917", "F 1.406 -2.641 3.177", "F 2.589 -0.527 2.706", "F 0.125 -2.186 1.131", "O -2.234 1.127 -1.977", "O 0.198 -0.350 2.582", "O 0.692 0.600 -2.972", "H -0.751 0.359 1.507", "H -0.510 -1.796 -1.928", "H -0.127 3.570 -0.494", "H 2.288 0.134 -0.311", "H -2.735 1.931 -1.760", "H -2.850 0.382 -1.878", "H -2.154 0.544 0.763", "H -0.500 -1.712 -0.361", "H 0.860 -0.185 -3.508", "H 0.573 0.355 3.131"], "the products' complex": ["O -0.323 -1.424 1.127", "Hf -1.860 0.211 0.711", "O -2.920 1.680 -0.125", "O -3.133 -1.302 0.455", "O 0.060 1.426 0.944", "Si 3.012 -0.298 -0.971", "F 3.062 -1.696 -1.804", "F 4.241 -0.005 0.058", "F 3.830 0.498 -2.206", "F 2.181 -1.096 0.287", "O -2.176 0.675 2.631", "O 1.701 0.742 -1.106", "O -0.917 -0.116 -1.385", "H 0.605 -1.303 0.813", "H -3.031 1.898 -1.060", "H -3.007 -2.241 0.646", "H 0.487 1.417 1.816", "H 0.769 1.264 0.271", "H -2.508 0.082 3.319", "H -0.577 -2.331 0.893", "H 0.040 0.117 -1.444", "H 1.819 1.454 -1.755", "H -1.356 0.347 -2.116"]}, "run_times": ["search by a learned potential (OrbMol-v2) plus a model of solvation, 6 runs (11 to 23 atoms): 125 to 3,404 s each on 16 vCPUs (AMD EPYC).", "convergence of saddles, with the descents to their ends, by B3LYP-D4 in C-PCM water, in PySCF, 5 runs (23 atoms): 497 to 983 s each on 8 vCPUs (AMD EPYC, Intel Xeon).", "relaxation of the lowest candidates by B3LYP-D4 in C-PCM water, in PySCF, 7 runs (12 to 23 atoms): 427 to 1,046 s each on 8 vCPUs (AMD EPYC, Intel Xeon).", "vibrations by B3LYP-D4 in C-PCM water, in PySCF, 12 runs (12 to 23 atoms): 184 to 1,270 s each on 16 vCPUs (AMD EPYC, Intel Xeon).", "def2-TZVPD single points in PySCF, in four functionals in SMD water, and in ωB97M-V also in C-PCM and a vacuum, 17 runs (2 to 23 atoms): 11 to 1,723 s each on 4 vCPUs (AMD EPYC, Intel Xeon).", "relaxation of the lowest candidates by B3LYP-D4 in C-PCM water, in PySCF, 8 runs (2 to 11 atoms): 12 to 189 s each on 4 vCPUs (AMD EPYC, Intel Xeon).", "vibrations by B3LYP-D4 in C-PCM water, in PySCF, 5 runs (2 to 11 atoms): 7 to 174 s each on 4 vCPUs (AMD EPYC, Intel Xeon).", "search by a learned potential (OrbMol-v2) plus a model of solvation, 3 runs (2 to 9 atoms): 11 to 290 s each on 4 vCPUs (AMD EPYC, Intel Xeon)."]}